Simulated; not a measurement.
{"material": "amorphous Si₁O₁.₄₅N₀.₃₆ on InGaSb₂", "family": "amorphous insulators on silicon, germanium and other cubic channels", "design": {"channel": "InGaSb2", "host": "Si", "guest": "Si", "share": 0.1, "nitrogen": 0.2}, "what": "one periodic stack of amorphous Si₁O₁.₄₅N₀.₃₆ and InGaSb₂(001), with two interfaces", "formula": "Ga24In24N28O108Sb40Si69", "method": "A stack is periodic, with two abrupt interfaces on InGaSb₂(001), and has no native oxide, interlayer, hydrogen or fixed charge. Both of the channel's faces end in Ga and In. The insulator has just enough extra anions to take the electrons of the faces' cut bonds. The channel is an unstrained, ordered cell of eight atoms, and not a random alloy. The insulator was melted and quenched between the faces by the learned potential PET-MAD, with every mass set to 25 u, under restraints that keep the channel whole, its back bonds free of anions, the anions apart and the film unpolarised. Then r²SCAN relaxed it for up to about eight steps at one k-point, with the channel's inner planes held, and lined up the two sides by the potentials at their atoms. The insulator's edges are medians over 6 cells of the glass alone, which PET-MAD quenched and r²SCAN relaxed. They are from PBE0 with 1/ε∞ of exact exchange, in one snapshot of PET-MAD's zero-point and 300 K vibrations. The channel's edges are HSE06's at r²SCAN's lattice, with the valence edge raised as spin–orbit coupling raises r²SCAN's. The code is our DFT code, but for the channel's lattice and spin–orbit shift and the glass's ε∞, which are VASP's.", "check_against_measurements": {"summary": "This method failed its check, against internal photoemission from one group on 12 channels and photoemission from seven groups on silicon. Between channels, a change in the insulator's conduction edge over the channel's valence edge was 0.68 eV off (root mean square), where 0.5 was allowed and predicting no change gives 0.70. A change of insulator was 0.69 eV off for electrons, against 0.64, and 0.87 for holes, against 0.92. Without silica, both were about twice as far off as predicting no change. Against internal photoemission, the conduction edges of insulators other than silica lay 0.5 eV too low on silicon, on average, and 0.5 eV too high on germanium. Barriers for holes were 0.7 eV too high on average, and Al₂O₃'s and HfO₂'s on silicon 0.9 to 2.3 eV too high. Nine of the alloy channels weren't compared, SiGe among them. The channel's gap, which the barrier for electrons subtracts, is unchecked, as are the density, the permittivity and the bonds.", "properties": {}}, "caveats": ["The potential feels no long-range field, and it sets where the ions near the interface end up, and so the interface's dipole. Melting eight pairs again in r²SCAN moved their mean barriers by up to 0.7 eV, and the standard errors leave that out.", "A stack has a gap if r²SCAN gives it over 0.3 eV at its one k-point. The others are averaged in, and the mean is unsound if they are the majority.", "By our own rule, a cell is partly crystallised if its cations' strongest Bragg peak is over half a perfect crystal's. Glassy ones have 0.15 to 0.4 of it, and some lie between.", "The hybrid's gaps of these glasses can miss those of real films by about 2 eV either way. Silica's is 9.9 eV against a measured 8.9 (Afanas'ev and Stesmans, 2000)."], "caution": "Some of these results are doubtful; see the notes after them.", "this_stack": {"electron_barrier_ev": 4.396, "hole_barrier_ev": 2.881, "r2scan_gap_at_one_k_point_ev": 0.082}, "mean_of_all_stacks": {"electron_barrier_ev": 3.943, "hole_barrier_ev": 3.332, "percent_with_a_gap": 50.0}, "partly_crystallised": false, "strongest_bragg_peak_of_the_cations": 0.155, "mean_atom_of_the_channel_faces": {"bonds_to_insulator_anions": 2.062, "bonds_to_insulator_cations": 0.188, "bonds_along_the_face": 0.0, "share_with_under_four_bonds": 0.188}, "largest_force_left_ev_angstrom": 0.072, "quench_ps": 13.8, "structure_from_learned_potential": {"lattice_angstrom": [[12.697, 0.0, 0.0], [0.0, 12.697, 0.0], [0.0, 0.0, 34.74]], "sites_fractional": [["Ga", 0.0546, 0.0372, 0.4556], ["In", 0.2191, 0.2267, 0.4707], ["Ga", 0.9934, 0.5093, 0.4568], ["In", 0.2935, 0.773, 0.4495], ["Ga", 0.4754, 0.0114, 0.465], ["In", 0.786, 0.2532, 0.4618], ["Ga", 0.5069, 0.4904, 0.4607], ["In", 0.7688, 0.78, 0.4403], ["Sb", 0.1179, 0.3737, 0.4172], ["Sb", 0.377, 0.141, 0.4156], ["Sb", 0.1252, 0.8735, 0.4112], ["Sb", 0.4047, 0.6192, 0.41], ["Sb", 0.6247, 0.3617, 0.4168], ["Sb", 0.8968, 0.1236, 0.4089], ["Sb", 0.598, 0.891, 0.4137], ["Sb", 0.885, 0.6223, 0.4061], ["Ga", 0.0044, 0.2562, 0.366], ["In", 0.2563, 0.0063, 0.367], ["Ga", 0.0044, 0.7534, 0.3647], ["In", 0.2512, 0.5003, 0.3684], ["Ga", 0.5016, 0.249, 0.3674], ["In", 0.7495, 0.0028, 0.3668], ["Ga", 0.5041, 0.7531, 0.3647], ["In", 0.7436, 0.4921, 0.3661], ["Sb", 0.1164, 0.125, 0.3198], ["Sb", 0.3836, 0.375, 0.3198], ["Sb", 0.1164, 0.625, 0.3198], ["Sb", 0.3836, 0.875, 0.3198], ["Sb", 0.6164, 0.125, 0.3198], ["Sb", 0.8836, 0.375, 0.3198], ["Sb", 0.6164, 0.625, 0.3198], ["Sb", 0.8836, 0.875, 0.3198], ["Ga", 0.0, 0.0, 0.2741], ["In", 0.25, 0.25, 0.2741], ["Ga", 0.0, 0.5, 0.2741], ["In", 0.25, 0.75, 0.2741], ["Ga", 0.5, 0.0, 0.2741], ["In", 0.75, 0.25, 0.2741], ["Ga", 0.5, 0.5, 0.2741], ["In", 0.75, 0.75, 0.2741], ["Sb", 0.1164, 0.375, 0.2284], ["Sb", 0.3836, 0.125, 0.2284], ["Sb", 0.1164, 0.875, 0.2284], ["Sb", 0.3836, 0.625, 0.2284], ["Sb", 0.6164, 0.375, 0.2284], ["Sb", 0.8836, 0.125, 0.2284], ["Sb", 0.6164, 0.875, 0.2284], ["Sb", 0.8836, 0.625, 0.2284], ["Ga", 0.0, 0.25, 0.1828], ["In", 0.25, 0.0, 0.1828], ["Ga", 0.0, 0.75, 0.1828], ["In", 0.25, 0.5, 0.1828], ["Ga", 0.5, 0.25, 0.1828], ["In", 0.75, 0.0, 0.1828], ["Ga", 0.5, 0.75, 0.1828], ["In", 0.75, 0.5, 0.1828], ["Sb", 0.1164, 0.125, 0.1371], ["Sb", 0.3836, 0.375, 0.1371], ["Sb", 0.1164, 0.625, 0.1371], ["Sb", 0.3836, 0.875, 0.1371], ["Sb", 0.6164, 0.125, 0.1371], ["Sb", 0.8836, 0.375, 0.1371], ["Sb", 0.6164, 0.625, 0.1371], ["Sb", 0.8836, 0.875, 0.1371], ["Ga", 0.9958, 0.0043, 0.0972], ["In", 0.2314, 0.2707, 0.0938], ["Ga", 0.9987, 0.4955, 0.0918], ["In", 0.2635, 0.7364, 0.0935], ["Ga", 0.4891, 0.0145, 0.0925], ["In", 0.7441, 0.2564, 0.0894], ["Ga", 0.498, 0.4969, 0.0893], ["In", 0.7455, 0.7541, 0.089], ["Sb", 0.093, 0.366, 0.0409], ["Sb", 0.3865, 0.1633, 0.0542], ["Sb", 0.1151, 0.8731, 0.0612], ["Sb", 0.4028, 0.6363, 0.0419], ["Sb", 0.6078, 0.3701, 0.0388], ["Sb", 0.8836, 0.1166, 0.0504], ["Sb", 0.6163, 0.901, 0.0451], ["Sb", 0.8731, 0.6084, 0.0465], ["Ga", 0.0027, 0.1786, 0.9945], ["In", 0.2419, 0.021, 0.0281], ["Ga", 0.9915, 0.7602, 0.0179], ["In", 0.2216, 0.5306, 0.0164], ["Ga", 0.4991, 0.2421, 0.9871], ["In", 0.7522, 0.0224, 0.9938], ["Ga", 0.5514, 0.7715, 0.9923], ["In", 0.7522, 0.4826, 0.9921], ["N", 0.1756, 0.9345, 0.6722], ["O", 0.3086, 0.4614, 0.5568], ["Si", 0.559, 0.9472, 0.8099], ["Si", 0.6249, 0.7292, 0.5902], ["O", 0.1718, 0.2741, 0.6783], ["Si", 0.1737, 0.6977, 0.9542], ["O", 0.4672, 0.3166, 0.944], ["Si", 0.7506, 0.1813, 0.5579], ["O", 0.6814, 0.9593, 0.8054], ["O", 0.5916, 0.6521, 0.5542], ["O", 0.8862, 0.8856, 0.4572], ["O", 0.1305, 0.5195, 0.7973], ["O", 0.0949, 0.7216, 0.7987], ["O", 0.1329, 0.1178, 0.8122], ["N", 0.939, 0.5981, 0.5433], ["O", 0.2335, 0.561, 0.6157], ["Si", 0.9722, 0.67, 0.9057], ["O", 0.8171, 0.7422, 0.7186], ["O", 0.2166, 0.8789, 0.5291], ["O", 0.5346, 0.0089, 0.69], ["N", 0.2923, 0.0336, 0.9706], ["Si", 0.2369, 0.8206, 0.6566], ["Si", 0.5069, 0.1757, 0.8367], ["Si", 0.5262, 0.5804, 0.7212], ["Si", 0.346, 0.5286, 0.859], ["O", 0.245, 0.7325, 0.6909], ["O", 0.725, 0.6604, 0.6092], ["Si", 0.9076, 0.7914, 0.6929], ["N", 0.5311, 0.4828, 0.6893], ["Si", 0.7082, 0.7441, 0.7429], ["Si", 0.0486, 0.6665, 0.5241], ["N", 0.4898, 0.7067, 0.9456], ["Si", 0.3626, 0.9334, 0.7704], ["Si", 0.0842, 0.264, 0.919], ["Si", 0.7377, 0.5297, 0.6051], ["O", 0.3402, 0.4787, 0.8157], ["O", 0.9916, 0.4735, 0.6797], ["N", 0.8394, 0.9522, 0.764], ["O", 0.0099, 0.1851, 0.5564], ["O", 0.6389, 0.6399, 0.7337], ["O", 0.9385, 0.8554, 0.8131], ["O", 0.6497, 0.2566, 0.5609], ["Si", 0.8053, 0.1729, 0.677], ["O", 0.6089, 0.936, 0.8953], ["O", 0.4418, 0.8941, 0.9616], ["Si", 0.1415, 0.5003, 0.9112], ["Si", 0.951, 0.5781, 0.6462], ["O", 0.8448, 0.0868, 0.6459], ["Si", 0.0504, 0.4818, 0.7245], ["O", 0.7106, 0.0615, 0.568], ["Si", 0.5248, 0.4357, 0.6444], ["Si", 0.1881, 0.2816, 0.7234], ["Si", 0.3654, 0.3772, 0.5277], ["Si", 0.9162, 0.4768, 0.875], ["Si", 0.8021, 0.8794, 0.804], ["Si", 0.7065, 0.8533, 0.8896], ["O", 0.4424, 0.6805, 0.7119], ["O", 0.9734, 0.0119, 0.5087], ["O", 0.2822, 0.2849, 0.5188], ["O", 0.5308, 0.8268, 0.8254], ["Si", 0.3298, 0.725, 0.7254], ["O", 0.8423, 0.135, 0.7186], ["O", 0.1273, 0.1848, 0.7438], ["O", 0.3061, 0.266, 0.7393], ["O", 0.9517, 0.4939, 0.8304], ["Si", 0.8776, 0.4768, 0.5355], ["O", 0.6628, 0.0567, 0.7352], ["O", 0.0394, 0.5911, 0.6143], ["Si", 0.9502, 0.2753, 0.5815], ["O", 0.1874, 0.0521, 0.4828], ["O", 0.4178, 0.455, 0.8871], ["O", 0.5053, 0.0949, 0.9812], ["O", 0.2275, 0.5306, 0.8783], ["Si", 0.2717, 0.9781, 0.507], ["O", 0.1191, 0.9754, 0.7536], ["O", 0.7764, 0.8775, 0.93], ["Si", 0.5315, 0.2627, 0.5814], ["Si", 0.4893, 0.9691, 0.8829], ["O", 0.0179, 0.9872, 0.62], ["Si", 0.3826, 0.1709, 0.7548], ["N", 0.4123, 0.8524, 0.8844], ["Si", 0.0662, 0.2118, 0.8326], ["O", 0.7747, 0.1695, 0.971], ["O", 0.7445, 0.7683, 0.7867], ["O", 0.5283, 0.0465, 0.5115], ["N", 0.8534, 0.4912, 0.6314], ["O", 0.8696, 0.8856, 0.6649], ["O", 0.7916, 0.9154, 0.5225], ["O", 0.63, 0.4805, 0.6197], ["Si", 0.1057, 0.0353, 0.6489], ["O", 0.3002, 0.7036, 0.5013], ["Si", 0.8304, 0.253, 0.9416], ["Si", 0.1752, 0.0601, 0.9515], ["N", 0.9707, 0.2424, 0.9473], ["Si", 0.7109, 0.4507, 0.9106], ["O", 0.6602, 0.7323, 0.895], ["Si", 0.0279, 0.7859, 0.8313], ["Si", 0.8644, 0.7004, 0.5317], ["Si", 0.5438, 0.2722, 0.7607], ["O", 0.6182, 0.5394, 0.4895], ["O", 0.4676, 0.3389, 0.5523], ["Si", 0.6695, 0.5858, 0.5269], ["O", 0.9444, 0.3502, 0.8816], ["N", 0.4943, 0.1969, 0.7235], ["O", 0.2269, 0.3476, 0.6126], ["O", 0.6387, 0.8418, 0.7243], ["O", 0.8854, 0.4518, 0.4895], ["O", 0.0661, 0.3218, 0.8083], ["Si", 0.7147, 0.2522, 0.8038], ["O", 0.4359, 0.0496, 0.913], ["O", 0.3508, 0.8486, 0.6394], ["N", 0.015, 0.5433, 0.9039], ["O", 0.3343, 0.0583, 0.5342], ["O", 0.8814, 0.8311, 0.9923], ["N", 0.6883, 0.7217, 0.9728], ["N", 0.0125, 0.31, 0.6241], ["O", 0.3337, 0.8505, 0.7372], ["Si", 0.2978, 0.4559, 0.603], ["O", 0.0357, 0.0511, 0.6892], ["N", 0.9587, 0.7859, 0.5213], ["N", 0.2613, 0.7806, 0.9318], ["O", 0.1909, 0.5708, 0.9484], ["O", 0.9686, 0.4458, 0.7575], ["Si", 0.5797, 0.9496, 0.7291], ["O", 0.3389, 0.8671, 0.8107], ["O", 0.9376, 0.6861, 0.6675], ["O", 0.4084, 0.463, 0.6251], ["Si", 0.7928, 0.0686, 0.7546], ["O", 0.1689, 0.1799, 0.9373], ["Si", 0.7473, 0.9398, 0.5656], ["O", 0.1245, 0.8383, 0.8604], ["O", 0.8326, 0.2307, 0.5904], ["O", 0.8467, 0.2952, 0.6719], ["O", 0.1604, 0.7595, 0.6262], ["O", 0.1131, 0.2353, 0.8745], ["O", 0.6118, 0.3838, 0.8922], ["O", 0.8797, 0.6941, 0.936], ["N", 0.8258, 0.1835, 0.5159], ["Si", 0.869, 0.2586, 0.8619], ["O", 0.0714, 0.612, 0.4834], ["O", 0.4824, 0.1457, 0.5789], ["O", 0.3547, 0.924, 0.4754], ["N", 0.3056, 0.061, 0.7649], ["Si", 0.1503, 0.65, 0.6031], ["Si", 0.4214, 0.8308, 0.6], ["Si", 0.6185, 0.6711, 0.9333], ["Si", 0.0284, 0.4415, 0.7998], ["Si", 0.1445, 0.2691, 0.6335], ["O", 0.9462, 0.1744, 0.8411], ["O", 0.6757, 0.1787, 0.6746], ["Si", 0.4185, 0.0245, 0.9581], ["O", 0.3406, 0.7538, 0.5747], ["O", 0.148, 0.4018, 0.7297], ["N", 0.7716, 0.3752, 0.9468], ["N", 0.4638, 0.9321, 0.5765], ["Si", 0.4016, 0.8005, 0.9298], ["O", 0.0876, 0.602, 0.7318], ["N", 0.3877, 0.6544, 0.8377], ["N", 0.4547, 0.2198, 0.7931], ["Si", 0.0837, 0.9434, 0.7101], ["O", 0.1275, 0.6998, 0.9972], ["O", 0.753, 0.687, 0.5114], ["O", 0.5343, 0.3102, 0.6256], ["O", 0.9389, 0.3845, 0.5578], ["O", 0.631, 0.2009, 0.8345], ["O", 0.4602, 0.2487, 0.8716], ["Si", 0.9566, 0.1459, 0.5158], ["O", 0.7807, 0.8647, 0.8533], ["Si", 0.587, 0.1237, 0.7005], ["O", 0.8466, 0.9309, 0.5938], ["Si", 0.377, 0.5844, 0.7916], ["O", 0.0762, 0.7468, 0.9252], ["Si", 0.4122, 0.7904, 0.8395], ["O", 0.6756, 0.8395, 0.5756], ["O", 0.03, 0.1833, 0.4802], ["O", 0.4031, 0.4321, 0.4881], ["O", 0.5208, 0.7525, 0.6144], ["O", 0.6444, 0.5439, 0.9369], ["Si", 0.8054, 0.7799, 0.9594], ["N", 0.6588, 0.3187, 0.7677], ["N", 0.495, 0.959, 0.7665], ["N", 0.7967, 0.5141, 0.8841], ["O", 0.7964, 0.3173, 0.8308], ["N", 0.2816, 0.6475, 0.7635], ["O", 0.1522, 0.1402, 0.6273], ["Si", 0.1592, 0.847, 0.9047], ["Si", 0.8957, 0.9748, 0.6331], ["O", 0.0138, 0.8366, 0.7133], ["Si", 0.1695, 0.0849, 0.769], ["O", 0.7837, 0.1544, 0.7882], ["O", 0.0956, 0.0632, 0.9897], ["Si", 0.9192, 0.3797, 0.6506], ["Si", 0.2587, 0.7576, 0.5396], ["N", 0.7534, 0.5069, 0.5547], ["N", 0.4955, 0.0374, 0.8407], ["O", 0.1392, 0.9642, 0.9213], ["O", 0.4767, 0.5519, 0.7655], ["N", 0.1476, 0.6858, 0.5552], ["Si", 0.4899, 0.3496, 0.8992], ["O", 0.9655, 0.7135, 0.8631], ["Si", 0.9051, 0.9019, 0.5021], ["Si", 0.4565, 0.0412, 0.5521], ["O", 0.1376, 0.3808, 0.926], ["O", 0.8057, 0.2097, 0.8978], ["Si", 0.1492, 0.6286, 0.7734]]}, "structure_after_r2scan": {"lattice_angstrom": [[12.697, 0.0, 0.0], [0.0, 12.697, 0.0], [0.0, 0.0, 34.74]], "sites_fractional": [["Ga", 0.0471, 0.0346, 0.4531], ["In", 0.2095, 0.2212, 0.4688], ["Ga", 0.9854, 0.5076, 0.4537], ["In", 0.2867, 0.7695, 0.4467], ["Ga", 0.4701, 0.0065, 0.4621], ["In", 0.7858, 0.2599, 0.4607], ["Ga", 0.5004, 0.4856, 0.4574], ["In", 0.7601, 0.7727, 0.4411], ["Sb", 0.1138, 0.3719, 0.4166], ["Sb", 0.3717, 0.1406, 0.4147], ["Sb", 0.1174, 0.8694, 0.4108], ["Sb", 0.4021, 0.6194, 0.4083], ["Sb", 0.6197, 0.3562, 0.4156], ["Sb", 0.8949, 0.1278, 0.4078], ["Sb", 0.5957, 0.8877, 0.4129], ["Sb", 0.8775, 0.6219, 0.4042], ["Ga", 0.0052, 0.2572, 0.3646], ["In", 0.2528, 0.0023, 0.3672], ["Ga", 0.001, 0.751, 0.3637], ["In", 0.2487, 0.4979, 0.3685], ["Ga", 0.4974, 0.2448, 0.3662], ["In", 0.7483, 0.001, 0.3671], ["Ga", 0.5029, 0.7519, 0.3636], ["In", 0.7383, 0.4874, 0.3656], ["Sb", 0.1164, 0.125, 0.3198], ["Sb", 0.3836, 0.375, 0.3198], ["Sb", 0.1164, 0.625, 0.3198], ["Sb", 0.3836, 0.875, 0.3198], ["Sb", 0.6164, 0.125, 0.3198], ["Sb", 0.8836, 0.375, 0.3198], ["Sb", 0.6164, 0.625, 0.3198], ["Sb", 0.8836, 0.875, 0.3198], ["Ga", 0.0, 0.0, 0.2741], ["In", 0.25, 0.25, 0.2741], ["Ga", 0.0, 0.5, 0.2741], ["In", 0.25, 0.75, 0.2741], ["Ga", 0.5, 0.0, 0.2741], ["In", 0.75, 0.25, 0.2741], ["Ga", 0.5, 0.5, 0.2741], ["In", 0.75, 0.75, 0.2741], ["Sb", 0.1164, 0.375, 0.2284], ["Sb", 0.3836, 0.125, 0.2284], ["Sb", 0.1164, 0.875, 0.2284], ["Sb", 0.3836, 0.625, 0.2284], ["Sb", 0.6164, 0.375, 0.2284], ["Sb", 0.8836, 0.125, 0.2284], ["Sb", 0.6164, 0.875, 0.2284], ["Sb", 0.8836, 0.625, 0.2284], ["Ga", 0.0, 0.25, 0.1828], ["In", 0.25, 0.0, 0.1828], ["Ga", 0.0, 0.75, 0.1828], ["In", 0.25, 0.5, 0.1828], ["Ga", 0.5, 0.25, 0.1828], ["In", 0.75, 0.0, 0.1828], ["Ga", 0.5, 0.75, 0.1828], ["In", 0.75, 0.5, 0.1828], ["Sb", 0.1164, 0.125, 0.1371], ["Sb", 0.3836, 0.375, 0.1371], ["Sb", 0.1164, 0.625, 0.1371], ["Sb", 0.3836, 0.875, 0.1371], ["Sb", 0.6164, 0.125, 0.1371], ["Sb", 0.8836, 0.375, 0.1371], ["Sb", 0.6164, 0.625, 0.1371], ["Sb", 0.8836, 0.875, 0.1371], ["Ga", 0.0002, 0.0002, 0.0965], ["In", 0.2328, 0.271, 0.0922], ["Ga", 0.9978, 0.4976, 0.0906], ["In", 0.264, 0.736, 0.0927], ["Ga", 0.492, 0.0125, 0.0908], ["In", 0.7433, 0.2572, 0.0887], ["Ga", 0.4964, 0.498, 0.0883], ["In", 0.746, 0.7523, 0.088], ["Sb", 0.092, 0.3683, 0.0394], ["Sb", 0.3855, 0.16, 0.0505], ["Sb", 0.1148, 0.8696, 0.0576], ["Sb", 0.4025, 0.6372, 0.0395], ["Sb", 0.6025, 0.3647, 0.0372], ["Sb", 0.894, 0.1219, 0.0504], ["Sb", 0.618, 0.8968, 0.0427], ["Sb", 0.8714, 0.6078, 0.0433], ["Ga", 0.9997, 0.1643, 0.988], ["In", 0.2423, 0.0156, 0.0239], ["Ga", 0.9892, 0.7597, 0.0139], ["In", 0.2181, 0.5351, 0.0151], ["Ga", 0.4933, 0.2328, 0.9833], ["In", 0.7659, 0.017, 0.9959], ["Ga", 0.5529, 0.774, 0.9867], ["In", 0.7509, 0.471, 0.9906], ["N", 0.1701, 0.9285, 0.6673], ["O", 0.303, 0.4589, 0.5519], ["Si", 0.5601, 0.9389, 0.8044], ["Si", 0.619, 0.7243, 0.5861], ["O", 0.1855, 0.2642, 0.6725], ["Si", 0.1759, 0.6917, 0.9502], ["O", 0.4701, 0.3091, 0.9399], ["Si", 0.7444, 0.1776, 0.5546], ["O", 0.6817, 0.9493, 0.7975], ["O", 0.585, 0.6472, 0.5501], ["O", 0.8806, 0.8795, 0.454], ["O", 0.1323, 0.5052, 0.7916], ["O", 0.0926, 0.7063, 0.7965], ["O", 0.1336, 0.11, 0.8066], ["N", 0.9326, 0.5916, 0.5393], ["O", 0.2307, 0.5573, 0.6114], ["Si", 0.9733, 0.6613, 0.9027], ["O", 0.8103, 0.7302, 0.71], ["O", 0.2104, 0.8722, 0.5244], ["O", 0.5322, 0.0, 0.6845], ["N", 0.2951, 0.0228, 0.9664], ["Si", 0.2307, 0.8138, 0.6528], ["Si", 0.5118, 0.1675, 0.8325], ["Si", 0.5202, 0.5711, 0.7158], ["Si", 0.3504, 0.5215, 0.8545], ["O", 0.2382, 0.7259, 0.687], ["O", 0.7205, 0.6556, 0.6043], ["Si", 0.9026, 0.7871, 0.6874], ["N", 0.5235, 0.4715, 0.6849], ["Si", 0.7038, 0.734, 0.7358], ["Si", 0.0413, 0.6625, 0.5208], ["N", 0.4923, 0.6981, 0.9414], ["Si", 0.3622, 0.9253, 0.7656], ["Si", 0.0922, 0.2561, 0.9141], ["Si", 0.7316, 0.5242, 0.6016], ["O", 0.3407, 0.471, 0.8114], ["O", 0.985, 0.4693, 0.6759], ["N", 0.8399, 0.9389, 0.7564], ["O", 0.0028, 0.1772, 0.5545], ["O", 0.6335, 0.6308, 0.7269], ["O", 0.9378, 0.8419, 0.8068], ["O", 0.6426, 0.2519, 0.5559], ["Si", 0.8013, 0.1659, 0.6721], ["O", 0.6128, 0.9232, 0.8904], ["O", 0.4465, 0.8852, 0.957], ["Si", 0.1463, 0.4941, 0.9071], ["Si", 0.9467, 0.5733, 0.6418], ["O", 0.844, 0.0837, 0.6399], ["Si", 0.0475, 0.4742, 0.7203], ["O", 0.704, 0.0578, 0.5645], ["Si", 0.5183, 0.4285, 0.6399], ["Si", 0.1909, 0.2747, 0.7181], ["Si", 0.3587, 0.3732, 0.5235], ["Si", 0.9205, 0.4687, 0.8707], ["Si", 0.8018, 0.8671, 0.7965], ["Si", 0.7095, 0.8398, 0.8829], ["O", 0.4362, 0.6706, 0.7061], ["O", 0.9672, 0.007, 0.505], ["O", 0.2748, 0.2806, 0.5158], ["O", 0.532, 0.8188, 0.8201], ["Si", 0.3253, 0.7166, 0.7208], ["O", 0.8384, 0.1262, 0.7133], ["O", 0.1283, 0.177, 0.7374], ["O", 0.3065, 0.2611, 0.7367], ["O", 0.9544, 0.4867, 0.8261], ["Si", 0.8721, 0.4701, 0.5322], ["O", 0.6608, 0.0474, 0.7295], ["O", 0.0355, 0.5811, 0.6097], ["Si", 0.9446, 0.2701, 0.5788], ["O", 0.1812, 0.0462, 0.4789], ["O", 0.4235, 0.4475, 0.8821], ["O", 0.5067, 0.0867, 0.977], ["O", 0.2334, 0.5256, 0.8749], ["Si", 0.2656, 0.9722, 0.5032], ["O", 0.1171, 0.969, 0.7482], ["O", 0.7875, 0.8638, 0.9206], ["Si", 0.5249, 0.2581, 0.5765], ["Si", 0.4942, 0.9596, 0.8782], ["O", 0.0138, 0.9793, 0.6147], ["Si", 0.383, 0.1642, 0.7508], ["N", 0.4151, 0.844, 0.8797], ["Si", 0.0678, 0.2017, 0.8284], ["O", 0.7937, 0.1595, 0.9684], ["O", 0.7432, 0.757, 0.7791], ["O", 0.523, 0.0406, 0.5084], ["N", 0.8482, 0.4866, 0.6273], ["O", 0.8629, 0.8815, 0.6597], ["O", 0.7826, 0.9132, 0.5178], ["O", 0.6226, 0.477, 0.6153], ["Si", 0.1004, 0.0287, 0.644], ["O", 0.2956, 0.6972, 0.4977], ["Si", 0.8372, 0.247, 0.9377], ["Si", 0.1792, 0.0509, 0.9464], ["N", 0.9778, 0.2355, 0.9418], ["Si", 0.7164, 0.4441, 0.9081], ["O", 0.662, 0.7196, 0.89], ["Si", 0.025, 0.7753, 0.8276], ["Si", 0.8567, 0.694, 0.5294], ["Si", 0.5483, 0.2591, 0.7559], ["O", 0.6127, 0.5345, 0.4856], ["O", 0.4622, 0.3347, 0.5472], ["Si", 0.663, 0.5794, 0.5235], ["O", 0.9487, 0.3422, 0.8766], ["N", 0.4931, 0.1885, 0.7185], ["O", 0.2191, 0.3437, 0.6065], ["O", 0.6346, 0.8323, 0.7175], ["O", 0.8781, 0.4434, 0.4858], ["O", 0.0646, 0.3109, 0.8037], ["Si", 0.7203, 0.2401, 0.7982], ["O", 0.4409, 0.0398, 0.9086], ["O", 0.3448, 0.8412, 0.6356], ["N", 0.0199, 0.5364, 0.899], ["O", 0.3284, 0.0527, 0.5299], ["O", 0.8823, 0.8336, 0.9867], ["N", 0.6898, 0.7243, 0.9678], ["N", 0.0079, 0.3048, 0.6213], ["O", 0.3325, 0.8421, 0.7324], ["Si", 0.2919, 0.4512, 0.5982], ["O", 0.0299, 0.0453, 0.684], ["N", 0.9496, 0.781, 0.5187], ["N", 0.2637, 0.7726, 0.9268], ["O", 0.191, 0.5644, 0.945], ["O", 0.9675, 0.4348, 0.7532], ["Si", 0.5775, 0.9407, 0.7237], ["O", 0.3399, 0.8593, 0.8059], ["O", 0.9383, 0.6849, 0.6607], ["O", 0.4031, 0.4555, 0.6198], ["Si", 0.7921, 0.056, 0.7491], ["O", 0.176, 0.1719, 0.933], ["Si", 0.7399, 0.9359, 0.5614], ["O", 0.1227, 0.8295, 0.8558], ["O", 0.8247, 0.2305, 0.5869], ["O", 0.8406, 0.2897, 0.668], ["O", 0.1542, 0.7533, 0.6221], ["O", 0.1192, 0.2256, 0.8697], ["O", 0.617, 0.3779, 0.8899], ["O", 0.8854, 0.6825, 0.9353], ["N", 0.8213, 0.1785, 0.5128], ["Si", 0.8719, 0.2504, 0.8577], ["O", 0.0638, 0.6108, 0.4794], ["O", 0.4747, 0.1418, 0.5745], ["O", 0.3486, 0.9194, 0.4712], ["N", 0.3056, 0.0532, 0.7596], ["Si", 0.1448, 0.6439, 0.5992], ["Si", 0.4155, 0.8254, 0.5964], ["Si", 0.6219, 0.6644, 0.9297], ["Si", 0.028, 0.4307, 0.7953], ["Si", 0.142, 0.2633, 0.6293], ["O", 0.9492, 0.1633, 0.8386], ["O", 0.6719, 0.1689, 0.6687], ["Si", 0.4217, 0.0156, 0.9536], ["O", 0.3354, 0.7486, 0.5706], ["O", 0.1443, 0.393, 0.7221], ["N", 0.7768, 0.3676, 0.9445], ["N", 0.4575, 0.9269, 0.573], ["Si", 0.4046, 0.7913, 0.9249], ["O", 0.0838, 0.5943, 0.728], ["N", 0.3895, 0.6469, 0.8327], ["N", 0.459, 0.2097, 0.7887], ["Si", 0.0782, 0.9381, 0.7051], ["O", 0.1306, 0.6971, 0.9935], ["O", 0.7468, 0.6803, 0.5077], ["O", 0.5292, 0.3045, 0.6206], ["O", 0.9357, 0.378, 0.5538], ["O", 0.6358, 0.1927, 0.8294], ["O", 0.4674, 0.2416, 0.8675], ["Si", 0.9515, 0.1405, 0.5136], ["O", 0.7766, 0.851, 0.8451], ["Si", 0.5842, 0.1147, 0.6953], ["O", 0.8415, 0.9265, 0.5884], ["Si", 0.3756, 0.5767, 0.787], ["O", 0.0781, 0.7399, 0.9213], ["Si", 0.414, 0.7828, 0.8346], ["O", 0.6696, 0.8341, 0.5708], ["O", 0.0272, 0.1801, 0.4788], ["O", 0.3941, 0.4257, 0.483], ["O", 0.5155, 0.7473, 0.6105], ["O", 0.6524, 0.538, 0.9353], ["Si", 0.809, 0.776, 0.9539], ["N", 0.6642, 0.3042, 0.7615], ["N", 0.4941, 0.951, 0.7613], ["N", 0.8018, 0.5053, 0.881], ["O", 0.8025, 0.306, 0.825], ["N", 0.2789, 0.6387, 0.7591], ["O", 0.1444, 0.1345, 0.6222], ["Si", 0.1608, 0.8386, 0.8997], ["Si", 0.8915, 0.9696, 0.6279], ["O", 0.0086, 0.8311, 0.7079], ["Si", 0.1695, 0.0779, 0.7633], ["O", 0.7873, 0.1399, 0.7836], ["O", 0.096, 0.0525, 0.9837], ["Si", 0.9132, 0.3748, 0.6472], ["Si", 0.2529, 0.7512, 0.536], ["N", 0.7477, 0.5007, 0.5509], ["N", 0.5004, 0.0292, 0.8362], ["O", 0.1429, 0.9568, 0.9157], ["O", 0.4738, 0.5446, 0.7604], ["N", 0.1418, 0.68, 0.5513], ["Si", 0.4949, 0.3427, 0.8952], ["O", 0.9607, 0.7101, 0.8611], ["Si", 0.898, 0.8967, 0.4991], ["Si", 0.4501, 0.0356, 0.5488], ["O", 0.1447, 0.3733, 0.9205], ["O", 0.8072, 0.206, 0.8942], ["Si", 0.1474, 0.6177, 0.7695]]}, "definitions": "The barrier for holes is the channel's valence edge less the insulator's, and that for electrons is the insulator's conduction edge less the channel's. By our own rule, the glass's valence edge passes over one filled level for every 20 anions, which in oxides usually puts it 0.2 to 0.7 eV under the highest, and with nitrogen can put it further. Its conduction edge passes over up to as many empty levels that are spread over fewer than ten atoms.", "notes_on_the_results": {"caveats": ["The channel has next to no gap in this calculation, and any that the real one has would lower the barrier for electrons."]}, "run_times": ["r²SCAN and HSE06 on the channel's crystal in our DFT code (8 atoms): 296 s on 16 vCPUs (Intel Xeon).", "melt, quench and vibrations of the glass with PET-MAD, 6 runs (121 atoms): 1,526 to 1,768 s each on 4 vCPUs (Intel Xeon).", "r²SCAN relaxation of the glass in our DFT code, 6 runs (121 atoms): 119 to 493 s each on 16 vCPUs (AMD EPYC, Intel Xeon).", "levels of the glass in our DFT code, once with HSE06 and twice with dielectric-dependent PBE0, 6 runs (121 atoms): 172 to 542 s each on 16 vCPUs (AMD EPYC, Intel Xeon).", "melt and quench of the insulator on the channel with PET-MAD, 10 runs (293 atoms): 607 to 1,391 s each on 16 vCPUs (AMD EPYC, Intel Xeon).", "r²SCAN relaxation of the stack in our DFT code, 10 runs (293 atoms): 270 to 1,238 s each on 16 vCPUs (AMD EPYC, Intel Xeon)."]}